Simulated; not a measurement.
{"formula": "ScOs2", "space_group": "P6_3/mmc", "property": "cell", "units": {"volume": "Å³ per atom", "a": "Å", "c": "Å"}, "notes": ["A calculated cell leaves out zero-point and thermal expansion, unless its method names them.", "The starting structure is a calculated one from the Materials Project, with 12 atoms in the primitive cell.", "Each ground state has the lowest of a few collinear magnetic orders, which needn't be the real crystal's.", "A method without structure_from relaxed the crystal itself. Its time sums all of its runs on this crystal, with any search of magnetic orders. A method with structure_from starts from that ground state, whose runs its time leaves out, and so does one with relaxed_again_from, which then relaxes the crystal by its own method. Runs on elements and free atoms, which many crystals share, are mostly left out too. Machines differ, so like runs' times can differ severalfold. K-points are counted before symmetry."], "calculated": {"learned potentials": [{"method": "MACE-MPA-0 (a learned potential that was trained on PBE), at its own relaxed structure and not DFT's", "program": "UPET 0.3.1; MACE 0.3.16; ASE 3.30", "calculation": "a look by learned potentials", "values": {"volume": 16.79}, "vCPU_hours": 0.29, "longest_run": "The learned potentials MACE-MPA-0, PET-MAD, PET-OMat and PET-OMATPES, relaxation in each (24 atoms): 34 s on 4 vCPUs (AMD EPYC)", "time_is_shared_with": ["PET-MAD", "PET-OMATPES", "PET-OMat"]}, {"method": "PET-MAD (a learned potential that was trained on r²SCAN), at its own relaxed structure and not DFT's", "program": "UPET 0.3.1; MACE 0.3.16; ASE 3.30", "calculation": "a look by learned potentials", "values": {"volume": 16.47}, "vCPU_hours": 0.29, "longest_run": "The learned potentials MACE-MPA-0, PET-MAD, PET-OMat and PET-OMATPES, relaxation in each (24 atoms): 34 s on 4 vCPUs (AMD EPYC)", "time_is_shared_with": ["PET-OMATPES", "PET-OMat", "MACE-MPA-0"]}, {"method": "PET-OMat (a learned potential that was trained on PBE), at its own relaxed structure and not DFT's", "program": "UPET 0.3.1; MACE 0.3.16; ASE 3.30", "calculation": "a look by learned potentials", "values": {"volume": 16.85}, "vCPU_hours": 0.29, "longest_run": "The learned potentials MACE-MPA-0, PET-MAD, PET-OMat and PET-OMATPES, relaxation in each (24 atoms): 34 s on 4 vCPUs (AMD EPYC)", "time_is_shared_with": ["PET-MAD", "PET-OMATPES", "MACE-MPA-0"]}, {"method": "PET-OMATPES (a learned potential that was trained on r²SCAN), at its own relaxed structure and not DFT's", "program": "UPET 0.3.1; MACE 0.3.16; ASE 3.30", "calculation": "a look by learned potentials", "values": {"volume": 16.63}, "vCPU_hours": 0.29, "longest_run": "The learned potentials MACE-MPA-0, PET-MAD, PET-OMat and PET-OMATPES, relaxation in each (24 atoms): 34 s on 4 vCPUs (AMD EPYC)", "time_is_shared_with": ["PET-MAD", "PET-OMat", "MACE-MPA-0"]}], "the local density approximation": [{"method": "LDA", "program": "our DFT code", "values": {"volume": 15.96, "a": 5.133, "c": 8.393}, "magnetic_order": "none", "vCPU_hours": 0.18, "longest_run": "Our DFT code, LDA single point (12 atoms, 245 k-points, spin-polarised, light settings): 18 s on 4 vCPUs (AMD EPYC)"}], "GGAs": [{"method": "AM05", "program": "VASP 6.6.1", "values": {"volume": 16.19, "a": 5.158, "c": 8.433}, "magnetic_order": "none"}, {"method": "BLYP", "program": "our DFT code", "values": {"volume": 17.39, "a": 5.279, "c": 8.645}, "magnetic_order": "none", "vCPU_hours": 0.4, "longest_run": "Our DFT code, BLYP single point (12 atoms, 196 k-points, spin-polarised, light settings): 32 s on 4 vCPUs (AMD EPYC)"}, {"method": "PBE", "program": "VASP 6.6.1", "values": {"volume": 16.77, "a": 5.219, "c": 8.531}, "magnetic_order": "none"}, {"method": "PBE", "program": "our DFT code", "values": {"volume": 16.76, "a": 5.213, "c": 8.544}, "magnetic_order": "none", "vCPU_hours": 0.39, "longest_run": "Our DFT code, PBE single point (12 atoms, 196 k-points, spin-polarised, light settings): 26 s on 4 vCPUs (AMD EPYC)"}, {"method": "PBEsol", "program": "our DFT code", "values": {"volume": 16.27, "a": 5.164, "c": 8.454}, "magnetic_order": "none", "vCPU_hours": 0.57, "longest_run": "Our DFT code, PBEsol single point (12 atoms, 245 k-points, spin-polarised, light settings): 36 s on 16 vCPUs (Intel Xeon)"}, {"method": "PBEsol", "program": "VASP 6.6.1", "values": {"volume": 16.27, "a": 5.167, "c": 8.445}, "magnetic_order": "none"}, {"method": "revPBE", "program": "our DFT code", "values": {"volume": 16.94, "a": 5.234, "c": 8.57}, "magnetic_order": "none", "vCPU_hours": 0.65, "longest_run": "Our DFT code, revPBE single point (24 atoms, 96 k-points, spin-polarised, light settings): 42 s on 16 vCPUs (Intel Xeon)"}, {"method": "RPBE", "program": "our DFT code", "values": {"volume": 17.01, "a": 5.24, "c": 8.584}, "magnetic_order": "none", "vCPU_hours": 0.86, "longest_run": "Our DFT code, RPBE single point (24 atoms, 96 k-points, spin-polarised, light settings): 73 s on 16 vCPUs (Intel Xeon)"}], "GGAs with dispersion forces": [{"method": "BEEF-vdW", "program": "VASP 6.6.1", "values": {"volume": 16.82, "a": 5.223, "c": 8.546}, "magnetic_order": "none"}, {"method": "optB86b-vdW", "program": "VASP 6.6.1", "values": {"volume": 16.51, "a": 5.192, "c": 8.484}, "magnetic_order": "none"}, {"method": "optB88-vdW", "program": "VASP 6.6.1", "values": {"volume": 16.74, "a": 5.218, "c": 8.521}, "magnetic_order": "none"}, {"method": "PBE+D3", "program": "our DFT code", "values": {"volume": 16.37, "a": 5.175, "c": 8.471}, "magnetic_order": "none", "vCPU_hours": 0.67, "longest_run": "Our DFT code, PBE+D3 single point (12 atoms, 245 k-points, spin-polarised, light settings): 37 s on 16 vCPUs (Intel Xeon)"}, {"method": "rev-vdW-DF2", "program": "VASP 6.6.1", "values": {"volume": 16.53, "a": 5.195, "c": 8.488}, "magnetic_order": "none"}, {"method": "revPBE+D3", "program": "our DFT code", "values": {"volume": 16.23, "a": 5.161, "c": 8.441}, "magnetic_order": "none", "vCPU_hours": 0.4, "longest_run": "Our DFT code, revPBE+D3 single point (12 atoms, 245 k-points, spin-polarised, light settings): 20 s on 4 vCPUs (AMD EPYC)"}, {"method": "rVV10", "program": "VASP 6.6.1", "values": {"volume": 17.17, "a": 5.261, "c": 8.594}, "magnetic_order": "none"}, {"method": "vdW-DF-cx", "program": "VASP 6.6.1", "values": {"volume": 16.35, "a": 5.175, "c": 8.458}, "magnetic_order": "none"}, {"method": "vdW-DF2", "program": "VASP 6.6.1", "values": {"volume": 17.84, "a": 5.328, "c": 8.708}, "magnetic_order": "none"}, {"method": "vdW-DF3-opt2", "program": "VASP 6.6.1", "values": {"volume": 16.49, "a": 5.19, "c": 8.479}, "magnetic_order": "none"}], "meta-GGAs": [{"method": "LAK", "program": "VASP 6.6.1", "values": {"volume": 16.85, "a": 5.223, "c": 8.56}, "magnetic_order": "ferromagnetic, undecided"}, {"method": "MS2", "program": "VASP 6.6.1", "values": {"volume": 16.29, "a": 5.165, "c": 8.462}, "magnetic_order": "none"}, {"method": "revTPSS", "program": "VASP 6.6.1", "values": {"volume": 16.32, "a": 5.168, "c": 8.468}, "magnetic_order": "none"}, {"method": "r²SCAN", "program": "our DFT code", "values": {"volume": 16.52, "a": 5.185, "c": 8.512}, "magnetic_order": "none", "vCPU_hours": 0.9, "longest_run": "Our DFT code, r²SCAN single point (12 atoms, 196 k-points, spin-polarised, light settings): 40 s on 4 vCPUs (AMD EPYC)"}, {"method": "r²SCAN", "program": "VASP 6.6.1", "values": {"volume": 16.51, "a": 5.188, "c": 8.499}, "magnetic_order": "none"}, {"method": "r²SCAN", "program": "ABINIT 10.8.3", "values": {"volume": 16.54, "a": 5.191, "c": 8.504}, "magnetic_order": "none"}, {"method": "r²SCAN+D3", "program": "our DFT code", "values": {"volume": 16.35, "a": 5.168, "c": 8.48}, "magnetic_order": "none", "vCPU_hours": 0.66, "longest_run": "Our DFT code, r²SCAN+D3 single point (24 atoms, 120 k-points, spin-polarised, light settings): 33 s on 16 vCPUs (AMD EPYC)"}, {"method": "r²SCAN+D4", "program": "our DFT code", "values": {"volume": 16.42, "a": 5.175, "c": 8.493}, "magnetic_order": "none", "vCPU_hours": 0.98, "longest_run": "Our DFT code, r²SCAN+D4 single point (12 atoms, 196 k-points, spin-polarised, light settings): 61 s on 16 vCPUs (Intel Xeon)"}, {"method": "r²SCAN+rVV10", "program": "our DFT code", "values": {"volume": 16.39, "a": 5.172, "c": 8.489}, "magnetic_order": "none", "vCPU_hours": 0.88, "longest_run": "Our DFT code, r²SCAN+rVV10 single point (24 atoms, 120 k-points, spin-polarised, light settings): 32 s on 16 vCPUs (AMD EPYC)"}, {"method": "SCAN", "program": "VASP 6.6.1", "values": {"volume": 16.16, "a": 5.153, "c": 8.43}, "magnetic_order": "none"}], "hybrid functionals": [{"method": "B3LYP", "program": "our DFT code", "values": {"volume": 16.92, "a": 5.194, "c": 8.691}, "magnetic_order": "ferromagnetic", "vCPU_hours": 6.6, "longest_run": "Our DFT code, B3LYP relaxation (12 atoms, 75 k-points, spin-polarised, 6 steps): 7.6 min on 16 vCPUs (AMD EPYC)"}, {"method": "HSE06", "program": "our DFT code", "values": {"volume": 16.37, "a": 5.142, "c": 8.579}, "magnetic_order": "ferromagnetic", "vCPU_hours": 6.5, "longest_run": "Our DFT code, HSE06 relaxation (12 atoms, 75 k-points, spin-polarised, 7 steps): 7.1 min on 16 vCPUs (AMD EPYC)"}, {"method": "HSE06", "program": "VASP 6.6.1", "values": {"volume": 16.3, "a": 5.153, "c": 8.506}, "magnetic_order": "none"}, {"method": "HSE06+D3", "program": "our DFT code", "values": {"volume": 15.87, "a": 5.091, "c": 8.485}, "magnetic_order": "ferromagnetic", "vCPU_hours": 6.3, "longest_run": "Our DFT code, HSE06+D3 relaxation (12 atoms, 75 k-points, spin-polarised, 7 steps): 11 min on 16 vCPUs (AMD EPYC)"}, {"method": "HSEsol", "program": "our DFT code", "values": {"volume": 16.07, "a": 5.108, "c": 8.534}, "magnetic_order": "ferromagnetic", "vCPU_hours": 11, "longest_run": "Our DFT code, HSEsol relaxation (12 atoms, 75 k-points, spin-polarised, 8 steps): 23 min on 16 vCPUs (Intel Xeon)"}, {"method": "PBE0", "program": "our DFT code", "values": {"volume": 16.41, "a": 5.157, "c": 8.551}, "magnetic_order": "ferromagnetic", "vCPU_hours": 5.6, "longest_run": "Our DFT code, PBE0 relaxation (12 atoms, 75 k-points, spin-polarised, 5 steps): 7.4 min on 16 vCPUs (AMD EPYC)"}, {"method": "r²SCAN0", "program": "our DFT code", "values": {"volume": 16.36, "a": 5.161, "c": 8.512}, "magnetic_order": "ferromagnetic", "vCPU_hours": 11, "longest_run": "Our DFT code, r²SCAN0 relaxation (12 atoms, 75 k-points, 8 steps): 14 min on 16 vCPUs (Intel Xeon)"}, {"method": "r²SCANh", "program": "our DFT code", "values": {"volume": 16.42, "a": 5.156, "c": 8.558}, "magnetic_order": "ferromagnetic", "vCPU_hours": 4.9, "longest_run": "Our DFT code, r²SCANh relaxation (12 atoms, 75 k-points, spin-polarised, 5 steps): 6.0 min on 16 vCPUs (AMD EPYC)"}]}, "without_a_value": [{"methods": ["r²SCAN-L in VASP"], "why": "Our set-up doesn't run it."}, {"methods": ["OFR2 in VASP"], "why": "Our set-up doesn't run it."}]}